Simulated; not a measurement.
{"step": "Mo(NH)I* + H* → Mo(NH)* + HI*", "face": "β-Mo₂N(001)", "about": "Part of a network of reactions for the thermal atomic layer deposition of Mo2N on itself. The slab was cut from the crystal at rev-vdW-DF2's lattice (a = 4.244, c = 7.987 Å), and is 10.3 Å thick, with its lowest 67% of atoms held and Mo and N outermost. In rev-vdW-DF2 it had the lowest surface energy of 12 endings with the film's own formula, of 8 low-index faces that aren't polar, each in its smallest cell. In rev-vdW-DF2's tests of this slab with Cl, CO and an adatom, a finer k-mesh than the energies' moved an energy of adsorption by up to 0.03 eV (1.3%), a wider cell (where the site was the same) by 0.01 eV (0.4%), and more held layers by 0.01 eV (0.6%), where the percentages are of those energies' mean size. In rev-vdW-DF2 3.5% of the bulk crystal's phonon modes are imaginary, down to 125i cm⁻¹, so it may distort, though this slab didn't. By that functional's static energies this ending would take up more N wherever the film is stable, so a lone fragment here binds to a face that would probably be partly covered. Vibrations are taken on a rigid slab, so by the reduced mass the stretch of a bond to one of its N, other than H's, can be a quarter or more too low. The film is taken to be this form of the crystal, though it may grow in another, or be amorphous.", "method": "Plane-wave PAW DFT in our DFT code. rev-vdW-DF2 made the structures and vibrations, from starts that learned potentials proposed, and r²SCAN+rVV10, optB88-vdW and RPBE are single points on those structures. optB88-vdW is close kin to rev-vdW-DF2, so their agreement shows little, and RPBE has no dispersion, so it binds large fragments too weakly. A star marks what is adsorbed. Each fragment is alone in its cell on a clean face, where a film that grows is crowded and rough. Energies are electronic, with no zero-point energy unless they say so. The slab is Mo72N36, with its lowest 72 atoms held, in a cell of 1.08 nm² by 25 Å, with a dipole correction. Its k-mesh is 2×2 shifted for structures and 3×3 shifted for energies, which are extrapolated from a Gaussian smearing of 0.2 eV. Each energy had a search for lower electronic states. rev-vdW-DF2's also tested for a magnet, and the other methods have spin only where it found one. Reactants and products are each at their lowest found, and apart, from runs that aren't among those timed here.", "search": "The learned potential PET-MAD began 36 scans and 80 guesses with the bonds half made, and refined the lowest.", "known_errors": ["Against 9 binding energies of H, O and small molecules on Ru, Rh and Ir, derived from measurements, the mean absolute error was 0.33 eV (29% of the mean size) in rev-vdW-DF2, 0.49 (43%) in r²SCAN+rVV10, 0.33 (29%) in optB88-vdW and 0.29 (25%) in RPBE. In rev-vdW-DF2, all of them were too strong. RPBE's error is mostly that of NH₃ and two alkanes, which it binds too weakly or not at all. In rev-vdW-DF2, 7 differences between them of over 0.2 eV (0.61 on average) were 25% off, and 100% had the right sign. So rev-vdW-DF2 missed our pass mark (0.2 eV and 25%, with differences under 50% off and 85% right in sign). Trends between faces are barely tested. No measured case had a halogen, a precursor or a large ligand, or was on Mo or a compound.", "In all 26 whole reactions that were checked against tabulated enthalpies (of metal halides, carbonyls and RuO₄), all four methods put the way from the gaseous precursor to the film too far uphill, by a mean 1.6 to 1.9 eV a molecule (47% to 57% of the mean size). Their spread doesn't show this error, and how it's shared among the steps is unknown.", "A random 162 steps were searched again on PET-MAD alone, about three times as hard and from another seed. In rev-vdW-DF2 its top was over 0.1 eV lower (about 14% of a typical barrier) in 24, and that much higher in 11. Only 10 of the lower ones were converged saddles that lead to the products, and those were at most 0.5 eV lower.", "As a test of the program alone, VASP made r²SCAN+rVV10 single points on the same structures for 1099 steps of smaller fragments without spin. Its barriers differed from our DFT code's by a mean 0.004 eV (0.6% of their mean size), and by at most 0.03."], "outcome": "Its barrier is unknown, which doesn't show that the step is slow. The search with the potential found no path from these reactants to these products.", "reaction_energy_eV": {"rev-vdW-DF2": 2.62, "r²SCAN+rVV10": 2.86, "optB88-vdW": 2.6, "RPBE": 2.63, "range": "0.26 eV, 10% of their mean size (0.26 eV without RPBE)", "signs": "agree"}, "doubts": ["Some of these results are doubtful; see the notes after them."], "notes_on_the_results": {"doubts": ["Mo(NH)I* had the program's warning on its electronic state: density in vacuum.", "Mo(NH)* had the program's warning on its electronic state: density in vacuum."]}, "run_times": ["a search for a fragment's poses with the learned potential PET-MAD (112 atoms): 710 s on 16 vCPUs (Intel Xeon).", "a search for a step's saddles with the learned potential PET-MAD (113 atoms): 1,940 s on 16 vCPUs (AMD EPYC)."]}